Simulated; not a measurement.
{"formula": "Sc2Ni4Al3", "space_group": "Cmce", "property": "orbital make-up of the electronic states", "method": {"name": "r²SCAN, with Löwdin's projections of the states", "program": "our DFT code", "known_error": "In our tests on 61 crystals, our DFT code and VASP agreed within 0.05 eV on a centre and 1 point on a share nine times in ten, but another choice of orbitals often changes a share by 10 to 60% of itself, and typically moves a centre by 0.1 eV, or by 0.3 for an early metal's d and 0.7 for a metal's p."}, "notes": ["Our DFT code projects the states on free atoms' orbitals, made orthogonal by Löwdin's method, and our own script averages over energy, so counts and shares are approximate.", "A shell's centre is the mean energy of the middle 80% of its filled states, over all its element's atoms, and its marks are the means around their 10% and 90% points. Its count includes its share of the bonds, so a formally empty shell has one too.", "Energies are from the Fermi level, and states are counted down to −12 eV, or −17 for Sc 3d and Al 3p. A shell may have gaps between its marks, so its centre is a mean and needn't be a level. Weight in a distant band can pull a mark far out, and the centre too.", "Densities of states are of both spins, and are converged to about 5%, except beside narrow peaks and in dips. Those at the Fermi level are averaged over about 0.1 eV, so beside a steep edge they take in its tail.", "The rest of the states lies in shells that aren't named, such as most elements' outer s, or in no orbital, as between the atoms. Most metals' empty p shells aren't projected on, so their neighbours' counts and shares take in part of that weight.", "The d shell of Sc is wide enough to take in part of the neighbours' states, so its weight in the filled states and at the Fermi level can be too high."], "structure": {"cell": {"a": 5.24, "b": 14.736, "c": 6.68}, "sites": [["Sc", "8f", 0, 0.1019, 0.4121], ["Ni", "8e", 0.25, 0.4281, 0.25], ["Ni", "8f", 0, 0.1678, 0.0157], ["Al", "4a", 0, 0, 0], ["Al", "8e", 0.25, 0.263, 0.25]], "relaxed_in": "r²SCAN", "starting_structure": "a calculated one from the Alexandria database"}, "values": {"filled_shells": {"Sc 3d": {"electrons_per_atom": 1.8, "centre_eV": -2.18, "lower_mark_eV": -5.0, "upper_mark_eV": -0.3}, "Ni 3d": {"electrons_per_atom": 8.9, "centre_eV": -2.16, "lower_mark_eV": -3.4, "upper_mark_eV": -1.1}, "Al 3p": {"electrons_per_atom": 2.5, "centre_eV": -3.33, "lower_mark_eV": -6.6, "upper_mark_eV": -0.6}}, "states_at_the_fermi_level_per_eV_per_atom": 0.55, "mean_states_per_eV_per_atom_in_ranges_from_the_fermi_level": {"−1.5 to 0 eV": 0.78, "−0.3 to 0 eV": 0.56, "0 to 0.3 eV": 0.57, "0 to 1.5 eV": 0.61}, "shares_at_the_fermi_level_percent": {"Ni 3d": 33, "Sc 3d": 28, "Al 3p": 24, "the rest": 15}, "states_at_the_fermi_level_per_eV_per_atom_of_its_element": {"Sc 3d": 0.69, "Ni 3d": 0.41, "Al 3p": 0.4}}, "ground_state": {"method": "r²SCAN", "program": "our DFT code", "energy_above_hull_meV_per_atom": 53, "magnetic_order": "none"}, "notes_on_the_results": {"notes": ["Within 1.5 eV of the Fermi level the density of states, per eV and atom and averaged over about 0.1 eV, is highest (1.79) at the lower end of that range. Within 1.5 eV of the Fermi level it is lowest (0.51) at −0.85 eV."]}, "run_times": {"this_property": ["Our DFT code, r²SCAN single point with density of states (18 atoms, 294 k-points, 1,690-point k-mesh for the density of states): 65 s on 16 vCPUs (AMD EPYC)."]}}